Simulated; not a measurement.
{"formula": "Y2Ir4ZnSi3", "space_group": "P-4m2", "property": "Mössbauer parameters", "of": {"nucleus": "193Ir"}, "method": {"name": "r²SCAN", "program": "dft", "known_error": "These runs use's own PAW data, which differ from the ground state's."}, "notes": ["Spin–orbit coupling is left out, which can move the gradients at and beside Ir. In our tests it moved some heavy elements' by next to nothing, and Bi's in Bi₂Se₃ by over half."], "structure": {"cell": {"a": 4.101, "c": 9.961}, "sites": [["Y", "2g", 0, 0.5, 0.2514], ["Ir", "1a", 0, 0, 0], ["Ir", "1b", 0.5, 0.5, 0], ["Ir", "2g", 0, 0.5, 0.637], ["Zn", "1c", 0.5, 0.5, 0.5], ["Si", "1d", 0, 0, 0.5], ["Si", "2g", 0, 0.5, 0.8719]], "relaxed_in": "r²SCAN", "starting_structure": "a calculated one from the Alexandria database"}, "values": {"sites": {"Ir1": {"isomer_shift_mm_per_s": 0.04, "quadrupole_splitting_mm_per_s": 1.75, "Vzz_1e21_V_per_m2": 11.4, "asymmetry": 0, "Vzz_axis": "along c"}, "Ir2": {"isomer_shift_mm_per_s": 0.03, "quadrupole_splitting_mm_per_s": 1.78, "Vzz_1e21_V_per_m2": 11.5, "asymmetry": 0, "Vzz_axis": "along c"}, "Ir3": {"isomer_shift_mm_per_s": 1.4, "quadrupole_splitting_mm_per_s": 2.69, "Vzz_1e21_V_per_m2": 17.4, "asymmetry": 0.09, "Vzz_axis": "at right angles to c"}}, "mean_isomer_shift_mm_per_s": 0.72}, "ground_state": {"method": "r²SCAN", "program": "dft", "energy_above_hull_meV_per_atom": 13, "magnetic_order": "none"}, "notes_on_the_results": {"notes": ["The parameters are for atoms at rest. Velocities are for the γ ray of 73 keV. The splitting has the sign of eQVzz, for the ground level's tabulated quadrupole moment Q of +751 mb (Stone, IAEA, INDC(NDS)-0833, 2021). A site's number counts its element's sites in the structure's order.", "By Löwdin's projections in the DFT code, Ir1's d orbitals hold 8.11 electrons, and dxy + dx²−y² − (dxz + dyz)/2 − dz² is −0.21, with z along the axis of Vzz; Ir2's d orbitals hold 8.11 electrons, and dxy + dx²−y² − (dxz + dyz)/2 − dz² is −0.20, with z along the axis of Vzz; Ir3's d orbitals hold 8.29 electrons, and dxy + dx²−y² − (dxz + dyz)/2 − dz² is −0.14, with z along the axis of Vzz. These counts move charge from anions to cations, so they compare only between sites with like neighbours, and to about 0.03 electron. A positive imbalance makes Vzz more positive, but uneven p orbitals, which aren't counted, often outweigh it.", "The isomer shift is against Ir metal, from the density at the nucleus by a straight line that is fitted to the measured shifts of 7 sites. So few sites make the known error itself unsure, and five of them are complex ions, which we calculated in salts of our own choice."]}, "run_times": {"this_property": ["r²SCAN single point with electric field gradients (10 atoms, 2,352 k-points): 83 s on 4 vCPUs (Intel Xeon).", "r²SCAN single point with electric field gradients on a coarser k-mesh as a check (10 atoms, 1,152 k-points): 2.5 min on 4 vCPUs (Intel Xeon).", "r²SCAN single point (10 atoms, 576 k-points): 36 s on 4 vCPUs (AMD EPYC).", "Together these used 18 vCPU-minutes."]}}